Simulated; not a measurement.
{"formula": "Ca3Pd4Ge4", "space_group": "Immm", "property": "plasma frequency and Fermi velocity", "method": {"name": "r²SCAN", "program": "The DFT code and BoltzTraP2 26.3.1", "known_error": "In our tests on 28 metals, its plasma frequencies missed the measured ones by 13% in the median and were mostly too high, most of all in the magnets Fe and FeSn, at 1.7 and 2.6 times the measured."}, "notes": ["BoltzTraP2 interpolated the bands from 3338 irreducible k-points. The sums over the Fermi surface are at 300 K, without spin–orbit coupling. The plasma frequency is Drude's, unscreened. All electrons are taken to have one mean free path λ, which isn't calculated. Correlations that make electrons heavier are left out."], "structure": {"cell": {"a": 4.245, "b": 4.28, "c": 24.65}, "sites": [["Ca", "2a", 0, 0, 0], ["Ca", "4j", 0.5, 0, 0.3551], ["Pd", "4i", 0, 0, 0.2492], ["Pd", "4j", 0.5, 0, 0.0978], ["Ge", "4i", 0, 0, 0.4512], ["Ge", "4j", 0.5, 0, 0.1967]], "relaxed_in": "r²SCAN", "starting_structure": "a calculated one from the Open Quantum Materials Database"}, "values": {"plasma_frequency_eV": 4.23, "rms_fermi_velocity_1e5_m_per_s": 5.85, "resistivity_times_mean_free_path_1e-16_ohm_m2": 16.8, "lowest_plasma_frequency_eV": 3.03, "highest_plasma_frequency_eV": 4.98, "resistivity_times_mean_free_path_along_best_axis_1e-16_ohm_m2": 12.4, "resistivity_times_mean_free_path_along_worst_axis_1e-16_ohm_m2": 35.4}, "ground_state": {"method": "r²SCAN", "program": "dft", "energy_above_hull_meV_per_atom": 26, "magnetic_order": "none"}, "notes_on_the_results": {"notes": ["The plasma frequency is 4.98 eV along b, 4.45 along a and 3.03 along c, with a root mean square of 4.23. On their own k-mesh, these sums have 0.41 states per eV and atom at the Fermi level.", "The resistivity times λ is 12.4 × 10⁻¹⁶ Ω m² along b, 14.5 along a and 35.4 along c, with a harmonic mean of 16.8."]}, "run_times": {"this_property": ["r²SCAN single point with band energies, 11 runs (11 atoms, 200 k-points): from 7 s (bands at 75 k-points) to 39 s (bands at 1,113 k-points) on 16 vCPUs (AMD EPYC), summing to 4.1 min.", "BoltzTraP2, band interpolation and Boltzmann transport, 4 runs (11 atoms, 9 bands): from 5 s (75 irreducible k-points) to 16 s (1,149 irreducible k-points) on 4 vCPUs (AMD EPYC), summing to 32 s.", "BoltzTraP2, band interpolation and Boltzmann transport (11 atoms, 9 bands, 3,338 irreducible k-points): 37 s on 32 vCPUs (AMD EPYC).", "Together these used 88 vCPU-minutes."]}}